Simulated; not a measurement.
{"formula": "GaRuSbO6", "space_group": "P4_2nm", "property": "band gap and magnetic moments under pressure", "method": {"name": "r²SCAN, from cells of slightly less and more volume with the shape and atoms relaxed, at 0 K", "program": "dft", "known_error": "In our tests of r²SCAN on nine mostly stiff crystals without moments, the gap's dE/d ln V was on average 1.0 eV from the measured one and its dE/dP 7 meV per GPa, though a soft crystal's error per GPa can be many times that, and those tests say nothing of a magnet's slopes."}, "notes": ["The slopes leave out spin–orbit coupling, which can change them.", "The remaining notes are on the crystal's structure and ground state.", "The magnetic orders were compared without spin–orbit coupling, which is strong on Ru, and can change which is lowest.", "r²SCAN can choose the wrong magnetic order, or give one to a crystal that really has none."], "caution": "Some of these results are doubtful; see the notes after them.", "values": {"gap_slope_with_pressure_meV_per_GPa": -0.1, "gap_slope_with_log_volume_eV": 0.01, "least_direct_gap_slope_with_log_volume_eV": -0.18, "log_moment_slope_with_log_volume": 0.18, "hydrostatic_bulk_modulus_GPa": 227}, "structure": {"cell": {"a": 4.57, "c": 9.261}, "sites": [["Ga", "2a", 0, 0, 0], ["Ru", "2a", 0, 0, 0.3334], ["Sb", "2a", 0, 0, 0.6668], ["O", "4c", 0.1922, 0.1922, 0.1643], ["O", "4c", 0.1949, 0.1949, 0.4994], ["O", "4c", 0.1956, 0.1956, 0.8336]], "relaxed_in": "r²SCAN", "starting_structure": "a calculated one from the Alexandria database"}, "ground_state": {"method": "r²SCAN", "program": "dft", "energy_above_hull_meV_per_atom": 9, "band_gap_eV": 0.83, "band_gap_with_spin_orbit_eV": 0.82, "magnetic_order": "antiferromagnetic"}, "notes_on_the_results": {"notes": ["With 2% less and more volume (steps of 0.02 in ln V), and the shape and atoms relaxed, in the same magnetic order, the pressure changes by +4.78 and −4.32 GPa, which is a bulk modulus of 227 GPa. Each 1% of volume changes a by 0.40% and c by 0.20%.", "The r²SCAN gap changes by 0 meV when squeezed and by 0 meV when stretched, so dE/d ln V is 0.01 eV and dE/dP is −0.1 meV per GPa.", "The least direct gap changes by +4 meV when squeezed and by −4 meV when stretched, so its dE/d ln V is −0.18 eV and its dE/dP is 0.8 meV per GPa.", "The integral of the spin density's size, which is 0.23 μB per atom, changes by −0.34% when squeezed and by +0.36% when stretched, so d ln m/d ln V is 0.18.", "A slope of under 1 eV in the volume is within the method's error, so even its sign is unsure.", "The remaining notes are on the crystal's structure and ground state.", "Without a U, the gap in r²SCAN of a compound with moments on an open d shell can be several times too narrow."]}, "run_times": {"this_property": ["r²SCAN relaxation in a fixed cell, 5 runs (36 atoms, 100 k-points, spin-polarised): from 26 s (1 step) to 63 s (5 steps) on 16 vCPUs (AMD EPYC), summing to 3.7 min.", "r²SCAN single point with band energies, 3 runs (36 atoms, 100 k-points, spin-polarised): from 38 s to 44 s (both of those: bands at 36 k-points) on 16 vCPUs (AMD EPYC), summing to 2.0 min.", "Together these used 91 vCPU-minutes."]}}